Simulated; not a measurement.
{"formula": "ScHf2N2", "space_group": "Immm", "property": "Bader charges", "method": {"name": "r²SCAN, with Bader's analysis of the density", "program": "our DFT code", "known_error": "In our tests on over 100 crystals, our DFT code's and VASP's mean charges of an element differed by 0.01 e in the median, and by about 0.3 e at most, in perchlorates, where our DFT code's match a calculation with all the electrons."}, "notes": ["A Bader charge is not an oxidation state: in a salt it's usually smaller, and in an alloy it also counts how the atoms share the space.", "Our own script averages the atoms' charges, and gives any maximum of the density on a bond between two like atoms of a non-metal or metalloid to those atoms.", "Electrons between the atoms, as in an electride, count as an atom's unless the density has a maximum there.", "The values leave out spin–orbit coupling."], "structure": {"cell": {"a": 3.246, "b": 4.443, "c": 9.736}, "sites": [["Sc", "2a", 0, 0, 0], ["Hf", "4i", 0, 0, 0.3205], ["N", "4j", 0.5, 0, 0.1667]], "relaxed_in": "r²SCAN", "starting_structure": "a calculated one from the Alexandria database"}, "values": {"mean_charges_e": {"Sc": 1.53, "Hf": 1.27, "N": -2.03}, "mean_basin_volumes_Å3": {"Sc": 10.9, "Hf": 16.8, "N": 12.9}}, "ground_state": {"method": "r²SCAN", "program": "our DFT code", "energy_above_hull_meV_per_atom": 128, "magnetic_order": "none"}, "run_times": {"this_property": ["Our DFT code, r²SCAN single point with Bader charges (5 atoms, 1,280 k-points): 17 s on 4 vCPUs (AMD EPYC)."]}}